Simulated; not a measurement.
{"formula": "Cu3VSe4", "space_group": "P-43m", "property": "point defect", "of": {"defect": "interstitial Se"}, "method": {"name": "HSE06 supercell at one k-point, with the atoms held where r²SCAN left them after a search in PBEsol, and corrected for its size, with a higher spin's energy counted from its closed shell's by a second code", "program": "VASP 6.6.1, with our DFT code for the band gap and the permittivities, our DFT code for the energy of a higher spin against its closed shell, and pydefect 0.10.1 for the correction", "known_error": "This sort of defect wasn't checked systematically, but donors' levels deeper than 0.1 eV were 0.3 eV from measured ones on average, and anion vacancies' 0.5 eV. None of those checks against measurement had a state whose energy was counted from its closed shell's by a second code, as one is here."}, "notes": ["The remaining notes are on the crystal's structure and ground state.", "r²SCAN puts Cu's and Ag's filled d levels too high, so such a compound's gap is typically 0.6 to 1.1 eV too narrow, and can close."], "values": {"host_band_gap_eV": 1.73, "stable_charges": [0, -1], "transition_levels": [{"charges": "0/-1", "above_valence_band_eV": 0.79, "below_conduction_band_eV": 0.95}]}, "structure": {"cell": {"a": 5.582}, "sites": [["Cu", "3c", 0, 0.5, 0.5], ["V", "1b", 0.5, 0.5, 0.5], ["Se", "4e", 0.2573, 0.2573, 0.2573]], "relaxed_in": "r²SCAN", "starting_structure": "a calculated one from the Materials Project"}, "ground_state": {"method": "r²SCAN", "program": "our DFT code", "energy_above_hull_meV_per_atom": 0, "magnetic_order": "none"}, "notes_on_the_results": {"notes": ["Charges from +4 to −2 were calculated, in a supercell of 48 atoms whose images lie 9.7 Å apart. There, at one mean-value k-point, away from Γ, VASP relaxed 26 defect structures with PBEsol, and then, with r²SCAN, the best at each charge that the defect held. A relaxation stops, often at its first step in the second functional, once it is predicted to gain under 4 meV more in the first or 8 meV in the second, and that gain is counted. One that runs out of steps may have up to 50 meV left. The size correction (after Kumagai and Oba) uses a static permittivity of 8.1.", "VASP then ran HSE06 on four of the defect's structures and on the perfect cell, with the atoms held. Those are the states that were stable in r²SCAN or might become so, and the hybrid hasn't tested any other charge. The valence-band top is the perfect cell's highest level, moved by r²SCAN's step from its k-point to the true top, and the gap of 1.7 eV is HSE06's by our DFT code.", "As the Fermi level rises through the gap, the defect's charge goes from 0 to −1. (0/−1) lies 0.79 eV above the valence-band top and 0.95 eV below the conduction-band bottom. No positive state was found to be stable in the gap (though the crossing (+2/0) lies only 0.07 eV inside the valence band).", "Counting from the valence-band top, the study from r²SCAN's energies, in the same gap, has (+2/0) at 0.18 eV; (0/−1) at 1.13 eV.", "At a charge of −1, with one unpaired electron and 76% of the atoms' spin on one V, it has 1 Se at 2.28 Å and 1 Cu at 2.33 Å, and one Se atom has moved 1.2 Å away from it. At a charge of 0, with two unpaired electrons and 54% of the atoms' spin on one V, it has 1 Se at 2.26 Å and 1 Cu at 2.32 Å, and one Se atom has moved 1.3 Å away from it.", "Where a closed shell's last filled and first empty orbitals lay close in energy and were at least partly localised, our DFT code relaxed it in r²SCAN both without spin and as a triplet. For the charge of +2, where they lay 0.40 eV apart, the triplet lies 0.64 eV higher than the closed shell once the spread carriers have moved with the band edges (0.17 eV higher before). For the charge of 0, where they lay 0.74 eV apart, the triplet lies 0.21 eV higher than the closed shell. Our DFT code then ran HSE06 on both spins, each held at its own structure in r²SCAN. The higher spin's energy is VASP's for the closed shell plus our DFT code's difference, and its atoms' spins are our DFT code's, by Hirshfeld's partition. In HSE06 the triplet at +2 is 0.21 eV higher than the closed shell. At the closed shell's structure instead, the triplet lies 0.33 eV higher than the closed shell. In HSE06 the triplet at 0 is 0.07 eV lower than the closed shell, and takes its place. That is too near for HSE06 to settle the spin. At the closed shell's structure instead, the triplet lies 0.10 eV higher than the closed shell. No state with opposed spins and no net moment was sought.", "Each charge's spin was chosen at a k-point that splits degenerate levels, and in PBEsol unless another came close there or a triplet was run as above, so a higher one may be the true one. Only its likeliest places were calculated, so a lower one may have been missed. Only the nearest neighbours are listed, so longer bonds may be left out."]}, "run_times": {"this_property": ["Our DFT code, r²SCAN single point (8 atoms, 54 k-points): 7 s on 4 vCPUs (AMD EPYC).", "Our DFT code, HSE06 single point with band energies (8 atoms, 5×5×5 k-mesh, bands at 4 k-points): 63 s on 16 vCPUs (AMD EPYC).", "Our DFT code, r²SCAN single point with band energies (8 atoms, 108 k-points, bands at 4 k-points): 13 s on 4 vCPUs (Intel Xeon).", "Our DFT code, r²SCAN DFPT Γ-point phonons, permittivity and Born charges with their ground state (8 atoms, 128 k-points, further k-points of its own for the field's response): 59 s on 4 vCPUs (AMD EPYC 9R45).", "pydefect, finite-size charge corrections, 34 runs: 2 to 4 s each on 4 vCPUs, summing to 95 s.", "Our DFT code, r²SCAN relaxation of a supercell's atoms, to compare its spins, 6 runs (49 atoms, 1 k-point): from 57 s (1 step) to 31 min (spin-polarised, 12 steps) on 4 vCPUs (Intel Xeon), summing to 52 min.", "Our DFT code, HSE06 single point of a supercell, to compare its spins, 6 runs (49 atoms, 1 k-point): from 3.4 min to 13 min (spin-polarised) on 4 vCPUs (Intel Xeon), summing to 47 min.", "Its runs, timed or not, include those on the perfect crystal, and the semilocal search for the defect's structures."]}}